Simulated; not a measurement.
{"formula": "SrAmTiO4", "space_group": "I4mm", "property": "magnetic ordering temperature, exchange couplings and magnons", "method": {"name": "r²SCAN+U (U = 1.4 eV on Ti) fit to collinear orders' energies, with a classical Monte Carlo", "program": "The DFT code and UppASD 6.0.2", "known_error": "Our tests had too few crystals with such spins to give its error."}, "notes": ["The couplings are from the energies of collinear orders, with the relaxed crystal held. 14 runs were made, in cells of up to 28 atoms. The k-meshes have 54 to 128 points.", "The Curie–Weiss temperature is much rougher than an ordering temperature, and can have the wrong sign where couplings compete.", "With the same couplings, quantum spins S would have mean-field and Curie–Weiss temperatures (S + 1)/S times as large as these classical ones.", "With a U the couplings and magnons may still be too strong. Classical spins order too low, which can hide that in the temperature.", "The remaining notes are on the crystal's structure and ground state.", "Nearly all the compounds of Am from which the hull is built are copies of like elements' compounds, so a missing competing phase is likelier than usual.", "A partly filled 5f shell has several states in r²SCAN, and a calculation can end in one that is up to 0.1 eV per atom above the lowest, with another gap and another ranking of the magnetic orders. In our tests against measurement, r²SCAN bound trivalent americium too weakly, by about 0.8 eV for each Am atom, and tetravalent by 0.4. So it can make americium divalent where it really isn't.", "The ground state's moments on americium are the spins alone, without the orbital moments that spin–orbit coupling brings. In trivalent americium, the usual kind, the orbital moment cancels the spin, so americium may really have no moment.", "r²SCAN puts the filled 5f levels of americium too high and the empty ones too low, so the real gap may be much wider than r²SCAN's, as it was by 1.5 to 2 eV in our tests of three dioxides.", "With spin–orbit coupling a gap in r²SCAN+U is usually too narrow, so it needn't be nearer the real one than the gap without.", "r²SCAN+U can choose the wrong magnetic order, or give one to a crystal that really has none."], "caution": "Some of these results are doubtful; see the notes after them.", "structure": {"cell": {"a": 3.901, "c": 12.436}, "sites": [["Sr", "2a", 0, 0, 0], ["Am", "2a", 0, 0, 0.2885], ["Ti", "2a", 0, 0, 0.6462], ["O", "2a", 0, 0, 0.4852], ["O", "2a", 0, 0, 0.8069], ["O", "4b", 0, 0.5, 0.1489]], "relaxed_in": "r²SCAN+U (U = 1.4 eV on Ti)", "starting_structure": "a guess, made by putting other elements into another crystal's structure, with its cell estimated from like compounds, by learned potentials and a fit to DFT's volumes"}, "values": {"neel_temperature_K": null}, "ground_state": {"method": "r²SCAN+U", "program": "dft", "energy_above_hull_meV_per_atom": 9, "magnetic_order": "antiferromagnetic"}, "notes_on_the_results": {"notes": ["Because of the f moments of Am, none of the figures below is given as a value.", "They are fitted to E = −Σ J e·e over pairs of unit vectors, so a positive J favours parallel spins. There are 4 couplings, out to 7.8 Å, which take in those of longer bonds. Of the couplings, 1 is too small to tell from none, and taken as none. The fit misses the energies by 0.46 meV per spin, where those energies span 16 meV per spin. So large a misfit could hide weak couplings that matter, so the results are rough. The spins are Am 7.0 μB, by the orders' net moments. Spin–orbit coupling is left out, and the functional describes the f moments of Am badly, so what follows may be far from the truth.", "The chief couplings in meV, each with the first atom's number of such neighbours and how their spins lie: Am–Am −1.47 (4 at 3.90 Å, opposed), +3.31 (4 at 5.52 Å, parallel), +0.99 (8 at 6.80 Å, half opposed).", "All of one atom's couplings add up to: Am +19.1 meV. In such a sum each counts as positive where it favours this order. In the model, parallel spins lie 1.9 meV per spin above this order, with the structure held.", "In the model this order is stable against every small turn, so no spiral, canting or other order lies lower.", "In a classical Monte Carlo (UppASD) it orders at 41 K, against 74 K in mean field. In one direction its order has next to no stiffness, since its layers or chains are hardly coupled or since couplings cancel, and a lone layer or chain of such spins never quite orders. So the Monte Carlo's figure is only an estimate: the temperature at which the order spreads across the finite sample that was simulated, or across one of its layers. Whether and where the real crystal orders would depend on its anisotropy and on quantum fluctuations, which are left out. The Curie–Weiss temperature is +59 K for these classical spins.", "Magnons, by UppASD's linear spin-wave theory without anisotropy: their band is 9.3 meV wide, and long waves travel at 1.0 km/s in the fastest direction. The long waves' speed in the slowest direction couldn't be settled."]}, "run_times": {"this_property": ["r²SCAN+U single point, 4 runs (14 atoms, spin-polarised): from 84 s (128 k-points) to 1.8 min (120 k-points) on 4 vCPUs (Intel Xeon), summing to 6.6 min.", "r²SCAN+U single point, 10 runs (spin-polarised): from 28 s (14 atoms, 120 k-points) to 3.1 min (28 atoms, 60 k-points) on 16 vCPUs (Intel Xeon), summing to 18 min.", "UppASD, classical Heisenberg Monte Carlo temperature scan with the model's ground state and spin waves (2 spins and 16 couplings per cell, supercells of some thousands of spins): 22 s on 16 vCPUs (Intel Xeon).", "Together these used 5.3 vCPU-hours."]}}